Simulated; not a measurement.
{"formula": "Cu2ZnSi", "space_group": "R3m", "property": "orbital make-up of the electronic states", "method": {"name": "r²SCAN, with Löwdin's projections of the states", "program": "our DFT code", "known_error": "In our tests on 61 crystals, our DFT code and VASP agreed within 0.05 eV on a centre and 1 point on a share nine times in ten, but another choice of orbitals often changes a share by 10 to 60% of itself, and typically moves a centre by 0.1 eV, or by 0.3 for an early metal's d and 0.7 for a metal's p."}, "notes": ["Our DFT code projects the states on free atoms' orbitals, made orthogonal by Löwdin's method, and our own script averages over energy, so counts and shares are approximate.", "A shell's centre is the mean energy of the middle 80% of its filled states, over all its element's atoms, and its marks are the means around their 10% and 90% points. Its count includes its share of the bonds, so a formally empty shell has one too.", "In our tests against measurement (in arXiv:1505.05245 and arXiv:2007.11150), r²SCAN put the d states of Zn and Cd 1.6 to 3.2 eV too high.", "Energies are from the Fermi level, and states are counted down to −12 eV, or −17 for Zn 3d and Si 3p. A shell may have gaps between its marks, so its centre is a mean and needn't be a level. Weight in a distant band can pull a mark far out, and the centre too.", "Densities of states are of both spins, and are converged to about 5%, except beside narrow peaks and in dips. Those at the Fermi level are averaged over about 0.1 eV, so beside a steep edge they take in its tail."], "caution": "Some of these results are doubtful; see the notes after them.", "values": {"filled_shells": {"Cu 3d": {"electrons_per_atom": 9.7, "centre_eV": -3.79, "lower_mark_eV": -5.2, "upper_mark_eV": -2.6}, "Zn 3d": {"electrons_per_atom": 10.0, "centre_eV": -7.88, "lower_mark_eV": -8.4, "upper_mark_eV": -7.2}, "Si 3p": {"electrons_per_atom": 3.0, "centre_eV": -5.27, "lower_mark_eV": -10.5, "upper_mark_eV": -1.1}}, "states_at_the_fermi_level_per_eV_per_atom": 0.23, "mean_states_per_eV_per_atom_in_ranges_from_the_fermi_level": {"−1.5 to 0 eV": 0.31, "−0.3 to 0 eV": 0.22, "0 to 0.3 eV": 0.29, "0 to 1.5 eV": 0.23}, "shares_at_the_fermi_level_percent": {"Si 3p": 23, "Cu 3d": 16, "Zn 3d": 1, "the rest": 60}, "states_at_the_fermi_level_per_eV_per_atom_of_its_element": {"Cu 3d": 0.073, "Zn 3d": 0.006, "Si 3p": 0.21}}, "structure": {"cell": {"a": 2.678, "c": 24.057}, "sites": [["Cu", "3a", 0, 0, 0], ["Cu", "3a", 0, 0, 0.1727], ["Zn", "3a", 0, 0, 0.4198], ["Si", "3a", 0, 0, 0.5862]], "relaxed_in": "r²SCAN", "starting_structure": "a calculated one from the Alexandria database"}, "ground_state": {"method": "r²SCAN", "program": "our DFT code", "energy_above_hull_meV_per_atom": 118, "magnetic_order": "none"}, "notes_on_the_results": {"notes": ["Within 1.5 eV of the Fermi level the density of states, per eV and atom and averaged over about 0.1 eV, is highest (0.42) at −1.20 eV. Within 1.5 eV of the Fermi level it is lowest (0.16) at +1.00 eV.", "The rest of the states lies in shells that aren't named, such as most elements' outer s, or in no orbital, as between the atoms. At the Fermi level it is so large that the named shells are a poor description. Most metals' empty p shells aren't projected on, so their neighbours' counts and shares take in part of that weight."]}, "run_times": {"this_property": ["Our DFT code, r²SCAN single point with density of states (4 atoms, 15×15×15 k-mesh, 28×28×28 k-mesh for the density of states): 36 s on 16 vCPUs (Intel Xeon)."]}}